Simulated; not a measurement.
{"property": "hyperfine couplings of a paramagnetic defect, as ESR and ENDOR would see them", "host": "4H-SiC", "formula": "SiC", "defect": "vanadium (V, which isn't a vacancy) on a site of Si next to an interstitial C", "symbol": "V_Si–C_i", "charge": 0, "spin_S": "1/2", "lies_on": "the quasi-cubic site of Si", "method": "Every coupling is calculated by DFT, and not measured, in the plane-wave PAW program VASP 6.6.1 (a patched build), with the tensors as in Szász, Hornos, Marsman and Gali (Phys. Rev. B 88, 075202). Each is under its method's name: the screened hybrid HSE06; DD-PBE0, an unscreened hybrid with a share of 1/ε∞ = 0.151 of exact exchange (with ε∞ from r²SCAN in our DFT code); the meta-GGA r²SCAN; or the GGA PBEsol. With less exact exchange a trapped carrier tends to spread further. The cell has 160 sites, on r²SCAN's lattice from our DFT code, with the Γ point alone, a cutoff of 400 eV and the PAW files C, Si_GW and V_pv. The starting structure and the spin came from an earlier search over sites, shapes and spins, in r²SCAN and HSE06 in our DFT code. HSE06 relaxed it at that spin, aiming at forces under 0.05 eV/Å. Each method was then made self-consistent at that one structure and spin, from HSE06's orbitals. To show the one k-point's error, which is probably smaller in the hybrids, PBEsol was also run on a 2×2×2 Monkhorst–Pack mesh. The contact term includes VASP's perturbative term for the core's polarisation at C and V, which VASP finds with a GGA's potential in every method. It leaves out the frozen core's polarisation at Si. The calculation is scalar-relativistic, with no spin–orbit coupling, and so has no g shift and no orbital term. It has no vibrations either. Nuclear spins, moments and abundances are from EasySpin's table, after Stone (IAEA INDC(NDS)-0658 and 0650). For V the quadrupole moment is from Stone's later table (INDC(NDS)-0833).", "lab_check": "For transition-metal guests' own nuclei, the method missed its check against 28 measured couplings: HSE06's median error in a coupling's size was 39%, with 8 within 30%. DD-PBE0's was 39%, r²SCAN's 51% and PBEsol's 48%. Even the 16 d³ and d⁵ ions of V to Fe, which have little orbital moment, were all too small in size in HSE06, by 30 to 57%. The 5 d⁷ and d⁸ ions of Co, Ni and Cu, whose orbital term is left out, were all too large, by 15 to 216%. For nuclei other than transition-metal guests' own, the method passed its check against 73 measured couplings of 45 centres: HSE06's median error in a coupling's size was 7%, with 65 within 30%. DD-PBE0's was 7%, r²SCAN's 10% and PBEsol's 19%. HSE06's median error in 16 measured quadrupole couplings' sizes was 8%, and 58 of 71 centres had the point group of their source's model. Signs weren't checked, and many of the measured values were read from abstracts or from others' tables. Another 8 measured centres have no finished calculation.", "known_error": "In tests in HSE06 on a few centres, the largest coupling of the atom with the most spin changed by up to 7% in a cell twice as large (5 centres, in SiC, AlN, Si₃N₄ and HfO₂), by up to 3% with a higher cutoff and finer grids (9 centres), and by under 1% when relaxed further (10). In the first two of those tests, weaker couplings changed by up to 11% and 6%. All of those were at the Γ point. For five more centres in smaller cells of InGaZnO₄, In₂O₃ and ZnO, three of them at a mean-value point, the higher cutoff and finer grids changed none by over 4%. In narrower gaps the spin reaches further, and the errors are larger: for Se⁺ in Si, in PBEsol, 512 sites on a mesh changed the nearest Si's coupling by about 20%, and a weaker one by over a factor of two. Each PAW file was tested on a few small radicals or free ions, against all-electron X2C in PySCF in the same functional, with the coupling's operator by our own code. Each isotope below has VASP's error in a for the worst test with s-like spin, and for the worst with pure p or d spin, whose a comes from polarisation alone, where there was such a test. Those errors are percentages of the all-electron HSE06 value, and a positive one lies on the side away from zero. With p or d spin, much of r²SCAN's and PBEsol's difference from HSE06 in a is this error in the core's treatment, so b and the atoms' spins compare the functionals more fairly. The field gradients weren't tested in that way. Quadrupole couplings of B, Zn, Ga, Ge and In may be somewhat off. Searching 61 defects again, with three times the random moves, found a lower state at 7 of their 183 stable charges (4%).", "definitions": "Couplings are for H = S·A·I, with the state's whole spin S, and include the sign of the isotope's magnetic moment. The isotropic part a is the contact term. The axial part b is half of the dipolar principal value of largest size, so an axial tensor has a + 2b along its axis and a − b across it. At g = 2, 28.0 MHz splits a line by 1 mT. Vzz is the electric field gradient's principal value of largest size, and η is |Vxx − Vyy|/|Vzz|. In the methods other than HSE06, b and Vzz are from the principal values whose axes lie nearest to HSE06's. An atom's spin is the net spin, in electrons, of all the space that is nearer to it than to any other atom, so a vacancy's is shared among its neighbours. The parts by angular momentum are those within its PAW sphere, which misses much of a diffuse orbital and can take in some of a neighbour's. Places are in Å from the defect's middle. They and the axes are in the Cartesian frame of the primitive cell below. A small v is a vacancy.", "notes": ["Spin lies in the d shell of V. Except in high-spin d⁵ and octahedral d³, the missing orbital term can change its couplings by up to a factor of three, or even their sign."], "structure_in_HSE06": {"in_words": "One V lies on a 4-fold site of Si, with 5 C at 1.87 to 2.04 Å. One C lies 0.86 Å from a 4-fold site of C, with 1 C at 1.34 Å, 1 Si at 1.75 Å and 1 V at 1.87 Å. Those two atoms are 1.87 Å apart. Of the host's other atoms, these have drawn apart: Si–C from 1.89 to 2.82 Å.", "atoms_as_element_x_y_z_spin": ["V -0.33 -0.19 -0.85 0.77", "C 0.33 0.19 0.85 0.09", "C -0.81 -0.47 1.11 0.03", "Si 1.53 0.88 1.92 0.00", "C -0.34 1.72 -1.35 0.00", "C 1.32 -1.15 -1.35 0.00", "C -2.03 -1.17 -1.35 -0.01", "C 1.27 2.59 1.23 0.00", "C 2.88 -0.20 1.23 0.00", "Si -0.43 -2.11 1.87 0.03", "Si -2.04 0.68 1.87 0.03"]}, "spin_on_all_atoms_by_element": {"HSE06": {"C": 0.12, "Si": 0.11, "V": 0.77}, "DD-PBE0": {"C": 0.22, "Si": 0.13, "V": 0.65}, "r²SCAN": {"C": 0.25, "Si": 0.14, "V": 0.61}, "PBEsol": {"C": 0.33, "Si": 0.16, "V": 0.51}, "PBEsol on the mesh": {"C": 0.33, "Si": 0.16, "V": 0.51}}, "isotopes": {"⁵¹V": {"I": "7/2", "γ/2π_MHz/T": 11.213, "Q_barn": -0.052, "natural_abundance_percent": 99.75, "tests_on_radicals": {"with pure d spin": {"all_electron_a_in_HSE06_MHz": -278, "VASP's_error_percent": {"HSE06": 1, "PBEsol": 5}}}}, "¹³C": {"I": "1/2", "γ/2π_MHz/T": 10.708, "natural_abundance_percent": 1.07, "tests_on_radicals": {"with s-like spin": {"all_electron_a_in_HSE06_MHz": 288, "VASP's_error_percent": {"HSE06": 1, "r²SCAN": 9, "PBEsol": 5}}, "with pure p spin": {"all_electron_a_in_HSE06_MHz": 83.2, "VASP's_error_percent": {"HSE06": 5, "r²SCAN": 40, "PBEsol": 19}}, "VASP's_error_in_b_in_HSE06_percent": 3}}, "²⁹Si": {"I": "1/2", "γ/2π_MHz/T": -8.465, "natural_abundance_percent": 4.6832, "tests_on_radicals": {"with s-like spin": {"all_electron_a_in_HSE06_MHz": -416, "VASP's_error_percent": {"HSE06": 1, "r²SCAN": -5, "PBEsol": 2}}, "with pure p spin": {"all_electron_a_in_HSE06_MHz": -145, "VASP's_error_percent": {"HSE06": 3, "r²SCAN": -15, "PBEsol": 8}}, "VASP's_error_in_b_in_HSE06_percent": -1}}}, "about_the_shells": "No symmetry was imposed on the runs. The approximate point group has those of the crystal's operations that keep the nearby atoms within 0.07 Å (0.2 Å in a flexible network, if its bonds match), and the main spins and their couplings within 15%, in HSE06 or on a mesh if one was run. Spins and tensors are averaged over it, since the supercell and its k-point often have less symmetry than the defect. Where they split like nuclei by more than that, the group found is too low. A shell is the nuclei of one element that lie about as far from the defect's middle and whose principal values match within about 5% of the largest, by symmetry or by chance. Its values are their mean, and its place, neighbours and axis are those of one of them. Only the defect's own atoms, those with the most spin and the most strongly coupled are given, and none that lies nearly as close to the defect's image in the next cell. The values are for one frozen structure, whose spin can be gathered on fewer atoms than ESR finds. A real centre that hops or tunnels between like distortions shows their average, and one on another of the host's sites may differ.", "approximate_point_group": "Cs", "shells": [{"nucleus": "⁵¹V", "count": 1, "role": "the defect's own and the one with the most spin in HSE06", "place_Å": "-0.33 -0.19 -0.85", "neighbours": "5 C at 1.87 to 2.04 Å", "spin_on_each_atom": {"HSE06": 0.766, "DD-PBE0": 0.651, "r²SCAN": 0.607, "PBEsol": 0.505, "PBEsol on the mesh": 0.509}, "spin_in_its_sphere_in_HSE06": {"s": 0.006, "p": 0.002, "d": 0.761}, "isotropic_a_MHz": {"HSE06": -63.4, "DD-PBE0": -56.0, "PBEsol": -48.9, "PBEsol on the mesh": -49.6}, "core's_part_of_a_in_HSE06_MHz": -195, "axial_b_MHz": {"HSE06": -61.8, "DD-PBE0": -53.7, "r²SCAN": -45.7, "PBEsol": -43.1, "PBEsol on the mesh": -43.7}, "principal_values_in_HSE06_MHz": [-187, -7.41, 4.32], "axis_of_b_in_HSE06": "0.83 0.48 -0.27", "quadrupole_coupling_eQVzz/h_MHz": {"HSE06": 9.55, "DD-PBE0": 9.23, "r²SCAN": 9.01, "PBEsol": 8.8, "PBEsol on the mesh": 8.84}, "η_in_HSE06": 0.07}, {"nucleus": "¹³C", "count": 1, "role": "the defect's own", "place_Å": "0.33 0.19 0.85", "from_the_nearest_atom_with_the_most_spin_Å": 1.87, "neighbours": "1 C at 1.34 Å, 1 Si at 1.75 Å and 1 V at 1.87 Å", "spin_on_each_atom": {"HSE06": 0.086, "DD-PBE0": 0.133, "r²SCAN": 0.181, "PBEsol": 0.172, "PBEsol on the mesh": 0.175}, "spin_in_its_sphere_in_HSE06": {"p": 0.033}, "isotropic_a_MHz": {"HSE06": -6.13, "DD-PBE0": 1.05, "r²SCAN": 28.1, "PBEsol": 5.58, "PBEsol on the mesh": 5.84}, "core's_part_of_a_in_HSE06_MHz": -6.92, "axial_b_MHz": {"HSE06": 7.95, "DD-PBE0": 12.3, "r²SCAN": 18.3, "PBEsol": 16.0, "PBEsol on the mesh": 16.3}, "principal_values_in_HSE06_MHz": [-16.6, -11.6, 9.77], "axis_of_b_in_HSE06": "-0.50 0.87 0.00"}, {"nucleus": "²⁹Si", "count": 2, "place_Å": "-0.43 -2.11 1.87", "from_the_nearest_atom_with_the_most_spin_Å": 3.33, "neighbours": "4 C at 1.85 to 1.89 Å", "spin_on_each_atom": {"HSE06": 0.03, "DD-PBE0": 0.035, "r²SCAN": 0.037, "PBEsol": 0.039, "PBEsol on the mesh": 0.039}, "spin_in_its_sphere_in_HSE06": {"s": 0.007, "p": 0.02, "d": 0.002}, "isotropic_a_MHz": {"HSE06": -62.2, "DD-PBE0": -74.2, "r²SCAN": -88.2, "PBEsol": -84.6, "PBEsol on the mesh": -88.6}, "axial_b_MHz": {"HSE06": -7.19, "DD-PBE0": -7.97, "r²SCAN": -8.17, "PBEsol": -8.41, "PBEsol on the mesh": -8.45}, "principal_values_in_HSE06_MHz": [-76.6, -55.1, -54.9], "axis_of_b_in_HSE06": "-0.01 0.90 -0.44"}, {"nucleus": "¹³C", "count": 1, "place_Å": "-0.81 -0.47 1.11", "from_the_nearest_atom_with_the_most_spin_Å": 2.04, "neighbours": "1 C at 1.34 Å, 2 Si at 1.85 Å and 1 V at 2.04 Å", "spin_on_each_atom": {"HSE06": 0.027, "DD-PBE0": 0.043, "r²SCAN": 0.034, "PBEsol": 0.062, "PBEsol on the mesh": 0.061}, "spin_in_its_sphere_in_HSE06": {"s": -0.003, "p": 0.012}, "isotropic_a_MHz": {"HSE06": -22.4, "DD-PBE0": -18.8, "r²SCAN": -15.4, "PBEsol": -12.5, "PBEsol on the mesh": -12.6}, "core's_part_of_a_in_HSE06_MHz": -3.07, "axial_b_MHz": {"HSE06": 7.9, "DD-PBE0": 8.08, "r²SCAN": 7.96, "PBEsol": 8.15, "PBEsol on the mesh": 8.09}, "principal_values_in_HSE06_MHz": [-36.0, -24.7, -6.65], "axis_of_b_in_HSE06": "-0.50 0.87 0.00"}, {"nucleus": "²⁹Si", "count": 2, "place_Å": "-0.35 1.62 -3.20", "from_the_nearest_atom_with_the_most_spin_Å": 2.96, "neighbours": "4 C at 1.86 to 1.90 Å", "spin_on_each_atom": {"HSE06": 0.01, "DD-PBE0": 0.011, "r²SCAN": 0.011, "PBEsol": 0.012, "PBEsol on the mesh": 0.012}, "spin_in_its_sphere_in_HSE06": {"s": 0.003, "p": 0.005, "d": 0.001}, "isotropic_a_MHz": {"HSE06": -31.0, "DD-PBE0": -30.5, "r²SCAN": -31.4, "PBEsol": -29.6, "PBEsol on the mesh": -30.8}, "axial_b_MHz": {"HSE06": -2.14, "DD-PBE0": -2.1, "r²SCAN": -2.15, "PBEsol": -2.04, "PBEsol on the mesh": -2.15}, "principal_values_in_HSE06_MHz": [-35.2, -29.1, -28.5], "axis_of_b_in_HSE06": "0.05 -0.05 1.00"}, {"nucleus": "²⁹Si", "count": 2, "place_Å": "2.77 -0.20 -0.67", "from_the_nearest_atom_with_the_most_spin_Å": 3.11, "neighbours": "4 C at 1.86 to 1.90 Å", "spin_on_each_atom": {"HSE06": 0.007, "DD-PBE0": 0.007, "r²SCAN": 0.007, "PBEsol": 0.008, "PBEsol on the mesh": 0.008}, "spin_in_its_sphere_in_HSE06": {"s": 0.003, "p": 0.004, "d": -0.001}, "isotropic_a_MHz": {"HSE06": -24.6, "DD-PBE0": -26.0, "r²SCAN": -27.8, "PBEsol on the mesh": -26.7}, "axial_b_MHz": {"HSE06": -1.51, "DD-PBE0": -1.49, "r²SCAN": -1.48, "PBEsol": -1.49, "PBEsol on the mesh": -1.5}, "principal_values_in_HSE06_MHz": [-27.6, -23.4, -22.8], "axis_of_b_in_HSE06": "0.85 0.52 0.01"}, {"nucleus": "²⁹Si", "count": 2, "place_Å": "-1.92 -2.88 -0.68", "from_the_nearest_atom_with_the_most_spin_Å": 3.13, "neighbours": "4 C at 1.84 to 1.90 Å", "spin_on_each_atom": {"HSE06": 0.003, "DD-PBE0": 0.003, "r²SCAN": 0.004, "PBEsol": 0.004, "PBEsol on the mesh": 0.004}, "spin_in_its_sphere_in_HSE06": {"s": 0.002, "p": 0.002}, "isotropic_a_MHz": {"HSE06": -14.8, "DD-PBE0": -15.6, "r²SCAN": -16.5, "PBEsol": -17.1, "PBEsol on the mesh": -17.0}, "axial_b_MHz": {"HSE06": -0.82, "DD-PBE0": -0.78, "r²SCAN": -0.77, "PBEsol": -0.75, "PBEsol on the mesh": -0.74}, "principal_values_in_HSE06_MHz": [-16.5, -14.1, -13.9], "axis_of_b_in_HSE06": "0.21 0.97 -0.08"}, {"nucleus": "¹³C", "count": 2, "place_Å": "-0.34 1.72 -1.35", "from_the_nearest_atom_with_the_most_spin_Å": 1.97, "neighbours": "3 Si at 1.85 to 1.86 Å and 1 V at 1.97 Å", "spin_on_each_atom": {"HSE06": -0.003, "DD-PBE0": 0.003, "r²SCAN": 0.004, "PBEsol": 0.011, "PBEsol on the mesh": 0.013}, "spin_in_its_sphere_in_HSE06": {"s": -0.002, "p": -0.011}, "isotropic_a_MHz": {"HSE06": -13.3, "DD-PBE0": -10.4, "r²SCAN": -7.35, "PBEsol": -7.07, "PBEsol on the mesh": -6.95}, "core's_part_of_a_in_HSE06_MHz": 1.95, "axial_b_MHz": {"HSE06": 1.93, "DD-PBE0": 1.99, "r²SCAN": 2.18, "PBEsol": 2.04, "PBEsol on the mesh": 2.14}, "principal_values_in_HSE06_MHz": [-15.4, -15.1, -9.46], "axis_of_b_in_HSE06": "0.17 -0.05 0.98"}], "agreement_between_methods": {"about": "Each is against HSE06. The overlap is 1 − Σ|s − s′|/Σ(|s| + |s′|) over all atoms, and is 1 where their spins are the same. The counts and the mean are over the shells above that have a principal value of 5 MHz or more in HSE06, and the mean is of the changes' sizes, in the principal value whose axis lies nearest to that of HSE06's largest.", "DD-PBE0": {"overlap_of_the_atoms'_spins": 0.89, "shells_with_the_same_sign_of_a": "7 of 8", "same_strongest_shell": true, "mean_change_in_the_largest_principal_value_percent": 11}, "r²SCAN": {"overlap_of_the_atoms'_spins": 0.85, "shells_with_the_same_sign_of_a": "7 of 8", "same_strongest_shell": true, "mean_change_in_the_largest_principal_value_percent": 38}, "PBEsol": {"overlap_of_the_atoms'_spins": 0.75, "shells_with_the_same_sign_of_a": "7 of 8", "same_strongest_shell": true, "mean_change_in_the_largest_principal_value_percent": 23}}, "host_crystal": {"space_group": "P6_3mc", "primitive_cell_Å": ["3.0779 0.0000 0.0000", "-1.5390 2.6655 0.0000", "0.0000 0.0000 10.0772"], "supercell_matrix": [[0, 4, 0], [2, -1, -1], [-5, -2, 0]], "nearest_image_Å": 12.3}, "run_times": ["a rough start in PBEsol or PBEsol+U, an HSE06 relaxation, and the couplings in HSE06 and then in the three other methods, and in PBEsol on a mesh, in VASP (161 atoms): 16,380 s on 16 vCPUs (Intel Xeon)."]}